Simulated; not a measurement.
{"material": "P6₃/mmc Ta₂AlC(0001) on Fm-3m YP(100)", "family": "joints between two conductors", "design": {"substrate": "YP", "film": "Ta2AlC", "fit": 1}, "method": "One abrupt interface between two stoichiometric slabs in vacuum, at 0 K, with the film strained to the substrate. Indices are on the axes of each space group's standard setting. Each crystal was relaxed beforehand in r²SCAN+rVV10 in VASP. The learned potential PET-MAD ranked its faces and endings, and with D3 chose the arrangement, and but for magnetic metals and some other magnets set the film's thinning and inner displacements and each slab's far face, which DFT holds as they are. r²SCAN+rVV10 in our DFT code (PAW, 480 eV, dipole correction) relaxed up to 6 Å on each side of the interface, and the same atoms of each slab alone, for up to three pairs of endings. The values are those of the pair with the highest work of separation less the cost of its two cuts, which is the potential's less what the bare slabs gain in DFT.", "check_against_measurements": {"summary": "The works were compared with published values for 30 pairs. The 6 pairs of solid elements, whose values rest on estimated surface energies, were 0.27 J/m² off (root mean square), but the 24 of a metal on a carbide, nitride or boride, mostly measured as liquid drops and then raised by 28% (the median by which the solid metals' calculated surface energies exceed their liquids' measured surface tensions), were 1.3 J/m² too high on average, and their differences hardly beat predicting none (1.15 against 1.26 J/m²). The work functions of 41 faces, nearly all of elements, were 0.31 eV off, and 0.11 eV too low on average. Works between other compounds, and the distance, are unchecked. About a fifth of the library was added after this comparison: most of its magnets, ordered alloys and semimetals, every crystal of over 24 atoms, and those with Pr, Nd or a noble gas.", "properties": {"work of separation": {"bar": "missed, with an error in a change of 1.18 J/m², against a bar of 0.45 and 1.44 for predicting no change", "least_change_taken_as_resolved": "1.45 J/m²"}, "contact potential": {"bar": "missed, with an error in a change of 0.41 eV, against a bar of 0.30 and 0.82 for predicting no change", "least_change_taken_as_resolved": "0.45 eV"}}}, "warnings": ["Nothing tests how far the two crystals would react in time, or whether this interface could be grown. Other faces, endings or oxygen contents can give very different values."], "caution": "Some of these results are doubtful; see the notes after them.", "substrate": {"formula": "YP", "space_group": "Fm-3m", "lattice_lengths_A": [5.67, 5.67, 5.67], "face": "(100)", "cells_in_the_ending": 1, "outer_planes_before_relaxing": "YP, YP at 2.8 Å", "on_the_relaxed_bare_face": "each element's outermost atom lies at a depth of 0.0 Å for P and 0.1 Å for Y", "bare_work_function_eV": 4.02}, "film": {"formula": "Ta2AlC", "space_group": "P6_3/mmc", "lattice_lengths_A": [3.068, 3.068, 13.912], "face": "(0001)", "cells_in_the_ending": 1, "outer_planes_before_relaxing": "Ta, C at 1.3 Å, Ta at 2.5 Å", "on_the_relaxed_bare_face": "each element's outermost atom lies at a depth of 0.0 Å for Ta, 1.2 Å for C and 4.7 Å for Al", "note": "The lattice lengths are the unstrained crystal's, and the bare levels the strained film's.", "bare_work_function_eV": 5.15}, "fit": "12 cells of Ta₂AlC(0001) on 6 of YP(100), with [11-20] along [01-3], in 96.4 Å² and 156 atoms; the film is strained by +2.8% and −4.0% in the plane and +0.9% along its normal", "values": {"work_of_separation_J_per_m2": 2.84, "shortest_distance_across_A": 2.55, "contact_potential_eV": 1.14}, "standard_errors": {}, "definitions": {"work_of_separation_J_per_m2": "The energy to part the interface into two relaxed slabs, with the film still strained.", "shortest_distance_across_A": "The shortest distance between an atom of the substrate and one of the film.", "contact_potential_eV": "The film's work function less the substrate's, on the bare faces that join."}, "search": ["the learned potential PET-MAD, with D3's dispersion, relaxed 32 placings of 2 pairs of endings, and has a work of separation of 2.91 J/m² for this one", "YP ends, before relaxing and in one cell of its face, in YP, YP at 2.8 Å", "Ta₂AlC ends, before relaxing and in one cell of its face, in Ta, C at 1.3 Å, Ta at 2.5 Å"], "other_endings": ["in the same DFT with Ta₂AlC ending in Al, Ta at 2.2 Å, which ranks 1.44 J/m² behind: contact potential +0.36 eV and work of separation 1.49 J/m², with a bare work function of 4.38 eV for Ta₂AlC and Al–P nearest across (its joined cell's furthest atom, of Al, moved 0.28 Å)"], "bonding": "shortest distance across 2.55 Å (Ta–P, the film's atom first); contacts within 1.17 times their covalent radii and 0.7 Å of both atoms' shortest: Ta–P 14.5 per nm² at 2.55–2.96 Å, Ta–Y 9.3 per nm² at 3.02–3.36 Å", "structure": {"cell_A": [[4.009, 8.018, 0.0], [-8.018, 8.018, 0.0], [0.0, 0.0, 40.32]], "symbols": "Y P Y P Y P Y P Y P Y P Y P Y P Y P Y P Y P Y P Y P Y P Y P Y P Y P Y P Y P Y P Y P Y P Y P Y P Y P Y P Y P Y P Y P Y P Al Ta C Ta Al Ta C Ta Al Ta C Ta Al Ta C Ta Al Ta C Ta Al Ta C Ta Al Ta C Ta Al Ta C Ta Al Ta C Ta Al Ta C Ta Al Ta C Ta Al Ta C Ta Al Ta C Ta Al Ta C Ta Al Ta C Ta Al Ta C Ta Al Ta C Ta Al Ta C Ta Al Ta C Ta Al Ta C Ta Al Ta C Ta Al Ta C Ta Al Ta C Ta Al Ta C Ta", "substrate_atoms": 60, "positions_from_the_learned_potential_A": [[-4.01, 4.01, 7.41], [-2.0, 6.02, 7.29], [-2.0, 6.02, 10.13], [-0.0, 12.03, 10.16], [-4.01, 4.01, 12.98], [-2.0, 6.01, 12.98], [-1.96, 6.02, 15.8], [-3.98, 4.02, 15.76], [-3.94, 4.25, 18.46], [-1.76, 6.1, 19.01], [-4.01, 8.02, 7.41], [-2.0, 10.03, 7.29], [-2.0, 10.02, 10.13], [-4.01, 8.02, 10.16], [-4.01, 8.02, 12.98], [-2.0, 10.02, 12.98], [-2.0, 10.06, 15.76], [-3.97, 8.04, 15.82], [-3.87, 7.93, 18.57], [-1.9, 10.2, 19.22], [-4.01, 12.03, 7.41], [-6.01, 6.02, 7.29], [-6.01, 6.02, 10.13], [-4.01, 12.03, 10.16], [-4.01, 12.03, 12.98], [-6.01, 6.01, 12.98], [-2.01, 14.04, 15.81], [-4.04, 12.0, 15.82], [-4.04, 12.09, 18.57], [-2.01, 14.03, 18.53], [-0.0, 0.0, 7.41], [-6.01, 10.03, 7.29], [-6.01, 10.02, 10.13], [4.01, 8.02, 10.16], [0.0, 0.0, 12.98], [-6.01, 10.02, 12.98], [-6.01, 9.97, 15.77], [3.97, 8.02, 15.8], [3.88, 7.85, 18.54], [-6.05, 9.63, 19.3], [-0.0, 4.01, 7.41], [2.0, 6.02, 7.29], [2.0, 6.02, 10.13], [-0.0, 4.01, 10.16], [-0.0, 4.01, 12.98], [2.0, 6.01, 12.98], [1.98, 6.0, 15.82], [0.01, 3.98, 15.82], [0.07, 3.84, 18.55], [1.84, 6.05, 19.04], [-0.0, 8.02, 7.41], [-2.0, 2.01, 7.29], [-2.0, 2.01, 10.13], [-0.0, 8.02, 10.16], [-0.0, 8.02, 12.98], [-2.0, 2.0, 12.98], [-2.0, 2.02, 15.76], [0.0, 8.05, 15.78], [0.0, 8.17, 18.48], [1.83, 10.14, 19.19], [0.03, 7.57, 33.03], [0.15, 5.79, 30.8], [1.61, 6.69, 29.54], [0.07, 7.59, 28.27], [0.21, 5.82, 26.03], [0.06, 7.57, 23.73], [1.6, 6.66, 22.49], [0.13, 5.78, 21.13], [-1.64, 10.24, 33.03], [-1.52, 8.46, 30.8], [-0.06, 9.36, 29.54], [-1.6, 10.26, 28.27], [-1.46, 8.49, 26.03], [-1.58, 10.25, 23.78], [-0.06, 9.3, 22.46], [-1.59, 8.43, 21.18], [-3.31, 12.92, 33.03], [-3.19, 11.14, 30.8], [-1.73, 12.03, 29.54], [-3.27, 12.93, 28.27], [-3.13, 11.17, 26.03], [-3.24, 12.95, 23.77], [-1.71, 12.03, 22.45], [-3.16, 11.11, 21.32], [3.03, 7.57, 33.03], [-4.86, 13.81, 30.8], [-3.4, 14.71, 29.54], [3.07, 7.59, 28.27], [-4.8, 13.84, 26.03], [3.06, 7.58, 23.8], [-3.39, 14.72, 22.52], [-4.85, 13.81, 21.28], [-1.31, 4.9, 33.03], [-1.19, 3.12, 30.8], [0.28, 4.02, 29.54], [-1.27, 4.92, 28.27], [-1.13, 3.15, 26.03], [-1.29, 4.93, 23.77], [0.27, 4.04, 22.56], [-1.21, 3.11, 21.33], [-2.98, 7.57, 33.03], [-2.86, 5.79, 30.8], [-1.4, 6.69, 29.54], [-2.94, 7.59, 28.27], [-2.8, 5.82, 26.03], [-2.93, 7.57, 23.79], [-1.41, 6.66, 22.48], [-2.93, 5.79, 21.27], [-4.65, 10.24, 33.03], [-4.53, 8.46, 30.8], [-3.07, 9.36, 29.54], [-4.61, 10.26, 28.27], [-4.47, 8.49, 26.03], [-4.6, 10.29, 23.84], [-3.06, 9.35, 22.54], [-4.61, 8.5, 21.38], [1.7, 4.9, 33.03], [-6.2, 11.14, 30.8], [-4.74, 12.03, 29.54], [1.74, 4.92, 28.27], [-6.14, 11.17, 26.03], [1.73, 4.94, 23.81], [-4.72, 12.05, 22.57], [-6.2, 11.15, 21.33], [1.36, 10.24, 33.03], [1.48, 8.46, 30.8], [-1.06, 1.34, 29.54], [1.4, 10.26, 28.27], [1.54, 8.49, 26.03], [1.38, 10.25, 23.79], [-1.07, 1.34, 22.54], [1.55, 8.43, 21.19], [-4.32, 4.9, 33.03], [-0.19, 11.14, 30.8], [-2.73, 4.02, 29.54], [-4.28, 4.92, 28.27], [-0.13, 11.17, 26.03], [-4.29, 4.9, 23.77], [-2.76, 4.0, 22.5], [-0.17, 11.01, 21.17], [-5.99, 7.57, 33.03], [-1.86, 13.81, 30.8], [-4.4, 6.69, 29.54], [-5.95, 7.59, 28.27], [-5.81, 5.82, 26.03], [-5.94, 7.57, 23.82], [-4.43, 6.69, 22.53], [-1.88, 13.85, 21.07], [0.36, 2.23, 33.03], [-7.54, 8.46, 30.8], [-6.07, 9.36, 29.54], [0.4, 2.24, 28.27], [-7.48, 8.49, 26.03], [0.38, 2.26, 23.84], [-6.09, 9.41, 22.64], [-7.49, 8.52, 21.36]], "relaxed_positions_A": [[-4.01, 4.01, 7.41], [-2.0, 6.02, 7.29], [-2.0, 6.02, 10.13], [-0.0, 12.03, 10.16], [-4.01, 4.01, 12.98], [-2.0, 6.01, 12.98], [-1.96, 6.0, 15.8], [-3.99, 4.0, 15.77], [-3.97, 4.22, 18.46], [-1.8, 5.98, 18.93], [-4.01, 8.02, 7.41], [-2.0, 10.03, 7.29], [-2.0, 10.02, 10.13], [-4.01, 8.02, 10.16], [-4.01, 8.02, 12.98], [-2.0, 10.02, 12.98], [-2.0, 10.04, 15.71], [-3.97, 8.03, 15.83], [-3.89, 7.86, 18.56], [-1.9, 10.18, 19.35], [-4.01, 12.03, 7.41], [-6.01, 6.02, 7.29], [-6.01, 6.02, 10.13], [-4.01, 12.03, 10.16], [-4.01, 12.03, 12.98], [-6.01, 6.01, 12.98], [-2.01, 14.03, 15.8], [-4.04, 11.98, 15.83], [-4.04, 12.08, 18.58], [-2.03, 14.02, 18.55], [-0.0, 0.0, 7.41], [-6.01, 10.03, 7.29], [-6.01, 10.02, 10.13], [4.01, 8.02, 10.16], [0.0, 0.0, 12.98], [-6.01, 10.02, 12.98], [-6.01, 9.98, 15.73], [3.97, 8.01, 15.81], [3.88, 7.82, 18.53], [-6.04, 9.64, 19.35], [-0.0, 4.01, 7.41], [2.0, 6.02, 7.29], [2.0, 6.02, 10.13], [-0.0, 4.01, 10.16], [0.0, 4.01, 12.98], [2.0, 6.01, 12.98], [1.98, 5.99, 15.79], [0.01, 3.96, 15.82], [0.07, 3.83, 18.55], [1.86, 5.94, 19.0], [-0.0, 8.02, 7.41], [-2.0, 2.01, 7.29], [-2.0, 2.01, 10.13], [-0.0, 8.02, 10.16], [0.0, 8.02, 12.98], [-2.0, 2.0, 12.98], [-2.01, 2.01, 15.72], [0.0, 8.04, 15.82], [-0.02, 8.11, 18.53], [1.8, 10.11, 19.29], [0.05, 7.64, 33.08], [0.17, 5.86, 30.85], [1.63, 6.76, 29.59], [0.09, 7.66, 28.31], [0.23, 5.89, 26.07], [0.06, 7.63, 23.78], [1.6, 6.72, 22.52], [0.13, 5.82, 21.17], [-1.62, 10.32, 33.08], [-1.5, 8.54, 30.85], [-0.04, 9.44, 29.59], [-1.58, 10.33, 28.31], [-1.44, 8.57, 26.07], [-1.59, 10.33, 23.84], [-0.06, 9.38, 22.55], [-1.57, 8.51, 21.33], [-3.29, 12.99, 33.08], [-3.17, 11.21, 30.85], [-1.71, 12.11, 29.59], [-3.25, 13.01, 28.31], [-3.11, 11.24, 26.07], [-3.25, 13.03, 23.81], [-1.71, 12.11, 22.5], [-3.17, 11.16, 21.39], [3.06, 7.64, 33.08], [-4.84, 13.88, 30.85], [-3.38, 14.78, 29.59], [3.1, 7.66, 28.31], [-4.78, 13.91, 26.07], [3.07, 7.65, 23.83], [-3.39, 14.78, 22.54], [-4.84, 13.86, 21.31], [-1.29, 4.97, 33.08], [-1.17, 3.19, 30.85], [0.3, 4.09, 29.59], [-1.25, 4.99, 28.31], [-1.11, 3.22, 26.07], [-1.29, 4.99, 23.81], [0.27, 4.1, 22.58], [-1.21, 3.17, 21.38], [-2.96, 7.64, 33.08], [-2.84, 5.86, 30.85], [-1.37, 6.76, 29.59], [-2.92, 7.66, 28.31], [-2.78, 5.89, 26.07], [-2.95, 7.64, 23.84], [-1.41, 6.73, 22.52], [-2.92, 5.86, 21.29], [-4.63, 10.32, 33.08], [-4.51, 8.54, 30.85], [-3.04, 9.44, 29.59], [-4.59, 10.33, 28.31], [-4.45, 8.57, 26.07], [-4.61, 10.35, 23.88], [-3.07, 9.41, 22.61], [-4.6, 8.55, 21.42], [1.72, 4.97, 33.08], [-6.18, 11.21, 30.85], [-4.71, 12.11, 29.59], [1.76, 4.99, 28.31], [-6.12, 11.24, 26.07], [1.73, 5.01, 23.84], [-4.73, 12.12, 22.6], [-6.19, 11.19, 21.38], [1.38, 10.32, 33.08], [1.51, 8.54, 30.85], [-1.04, 1.42, 29.59], [1.42, 10.33, 28.31], [1.57, 8.57, 26.07], [1.38, 10.33, 23.84], [-1.06, 1.41, 22.59], [1.53, 8.5, 21.32], [-4.29, 4.97, 33.08], [-0.16, 11.21, 30.85], [-2.71, 4.09, 29.59], [-4.25, 4.99, 28.31], [-0.11, 11.24, 26.07], [-4.3, 4.97, 23.8], [-2.75, 4.08, 22.54], [-0.17, 11.08, 21.26], [-5.97, 7.64, 33.08], [-1.83, 13.88, 30.85], [-4.38, 6.76, 29.59], [-5.92, 7.66, 28.31], [-5.78, 5.89, 26.07], [-5.95, 7.64, 23.86], [-4.44, 6.75, 22.55], [-1.87, 13.9, 21.09], [0.38, 2.3, 33.08], [-7.51, 8.54, 30.85], [-6.05, 9.44, 29.59], [0.42, 2.32, 28.31], [-7.46, 8.57, 26.07], [0.37, 2.33, 23.88], [-6.08, 9.47, 22.68], [-7.49, 8.57, 21.41]], "largest_force_eV_per_A": 0.038}, "notes_on_the_results": {"warnings": ["YP has few states at its Fermi level, which its faces, strain or doping can therefore move, and it's calculated without spin–orbit coupling."]}, "run_times": ["structure search with the learned potential PET-MAD and D3 (156 atoms): 198 s on 16 vCPUs (AMD EPYC).", "r²SCAN+rVV10 relaxation of a slab in our DFT code, 5 runs (60 to 156 atoms): 26 to 359 s each on 16 vCPUs (AMD EPYC, Intel Xeon).", "r²SCAN+rVV10 single point of a slab in our DFT code, 2 runs (156 atoms): 356 to 431 s each on 60 vCPUs (AMD EPYC).", "r²SCAN+rVV10 single point of a slab in our DFT code, 3 runs (60 to 96 atoms): 93 to 196 s each on 16 vCPUs (AMD EPYC)."]}